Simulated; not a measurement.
{"formula": "ScNiPtIn", "space_group": "F-43m", "property": "relaxed structure and formation energy", "method": {"name": "r²SCAN", "program": "our DFT code", "known_error": "On magnetic metals in our tests, it missed measured formation enthalpies by 0.08 eV per atom and volumes by 2% on average. Its competing phases and elements may have used any of our builds. Put on one zero, their energies agreed within 0.13 meV per atom in nine of ten, but about one magnetic run in fifty ended in another state."}, "notes": ["A learned potential took the relaxation's first steps, and DFT finished it. No distortion of lower symmetry was looked for, except any that an order of spins or orbitals brings, so the crystal may be unstable against one.", "The values with spin–orbit coupling rest on a further run, with no atom moved and the spins started along c. All the others leave it out. In our tests on six compounds, our DFT code and VASP differed by 0.01 eV per atom on average in the coupling's effect on the formation energy.", "The hull is built from a list of measured and predicted phases of these elements, in the same method. Most of those were relaxed by a learned potential and then loosely by DFT, which in a few left the potential's cell as it was.", "In our tests the cohesive energies of 22 transition metals missed by 0.4 eV per atom on average, and a compound carries its elements' errors in proportion.", "The states at the Fermi level are averaged over about 0.1 eV.", "The formation energy is relative to hcp Sc (ferromagnetic in r²SCAN, unlike the real metal; the moments lower that metal by about 40 meV per Sc atom), ferromagnetic fcc Ni, fcc Pt and tetragonal In.", "Our list of phases has no other structure of this formula, so none was compared."], "caution": "Some of these results are doubtful; see the notes after them.", "structure": {"cell": {"a": 6.405}, "sites": [["Sc", "4a", 0, 0, 0], ["Ni", "4c", 0.25, 0.25, 0.25], ["Pt", "4d", 0.75, 0.75, 0.75], ["In", "4b", 0.5, 0.5, 0.5]], "relaxed_in": "r²SCAN", "before_relaxation": {"source": "a calculated one from the Open Quantum Materials Database", "space_group": "F-43m", "cell": {"a": 6.454}, "sites": [["Sc", "4a", 0, 0, 0], ["Ni", "4c", 0.25, 0.25, 0.25], ["Pt", "4d", 0.75, 0.75, 0.75], ["In", "4b", 0.5, 0.5, 0.5]]}}, "values": {"formation_energy_eV_per_atom": -0.747, "energy_above_hull_meV_per_atom": 45, "cohesive_energy_eV_per_atom": 4.94, "band_gap_eV": 0.0, "states_at_fermi_level_per_eV_per_atom": 0.46, "unenhanced_sommerfeld_coefficient_mJ_per_K2_per_mol_of_atoms": 1.08, "density_g_per_cm3": 10.45, "volume_Å3_per_atom": 16.42, "magnetic_order": "antiferromagnetic", "kind_of_order_is_decided_in_this_method": false, "net_moment_μB_per_formula_unit": 0.0, "formation_energy_with_spin_orbit_eV_per_atom": -0.734, "band_gap_with_spin_orbit_eV": 0.0, "states_at_fermi_level_with_spin_orbit_per_eV_per_atom": 0.42, "dimensions_of_bonding": 3, "is_polar": false, "nearest_neighbours_Å": {"Ni–In": 2.77, "Sc–Ni": 2.77, "Sc–Pt": 2.77}, "neighbours": {"Sc": "4 Ni at 2.77 Å, 4 Pt at 2.77 Å and 6 In at 3.20 Å", "Ni": "4 Sc at 2.77 Å, 4 In at 2.77 Å and 6 Pt at 3.20 Å", "Pt": "4 Sc at 2.77 Å, 4 In at 2.77 Å and 6 Ni at 3.20 Å", "In": "4 Ni at 2.77 Å, 4 Pt at 2.77 Å and 6 Sc at 3.20 Å"}, "lowest_mixture_of_other_formulas": [{"formula": "ScPtIn", "space_group": "P-62m", "share_of_atoms": 0.417, "formation_energy_eV_per_atom": -1.027, "structure_is_from": "the Materials Project"}, {"formula": "ScNi4In", "space_group": "F-43m", "share_of_atoms": 0.333, "formation_energy_eV_per_atom": -0.4, "structure_is_from": "the Materials Project"}, {"formula": "Sc2NiPt3", "space_group": "Cmmm", "share_of_atoms": 0.167, "formation_energy_eV_per_atom": -1.08, "structure_is_by_analogy": true}, {"formula": "PtIn2", "space_group": "Fm-3m", "share_of_atoms": 0.083, "formation_energy_eV_per_atom": -0.608, "structure_is_from": "the Materials Project"}], "energy_above_that_mixture_meV_per_atom": 45}, "notes_on_the_results": {"notes": ["The magnetic order is undecided, since the lowest states are too close to rank with confidence. Only some starts reach its moments, and DFT often gives such a metal moments that the real one lacks, so this one's may not be real."]}, "run_times": {"relaxation_and_ground_state": ["The learned potential PET-OMat, first guess at the structure, which DFT may not use (4 atoms): 15 s on 4 vCPUs (AMD EPYC).", "Our DFT code, r²SCAN single point, 7 runs: from 6 s (4 atoms, 8×8×8 k-mesh, light settings) to 18 s (8 atoms, 256 k-points, spin-polarised, light settings) on 4 vCPUs (AMD EPYC), summing to 73 s.", "Our DFT code, r²SCAN single point (8 atoms, 1,728 k-points, spin-polarised): 17 s on 16 vCPUs (AMD EPYC).", "Our DFT code, r²SCAN relaxation, 3 runs (4 atoms, 4 steps): from 7 s (8×8×8 k-mesh) to 20 s (3,456 k-points) on 4 vCPUs (AMD EPYC), summing to 43 s.", "Our DFT code, r²SCAN single point with band energies (8 atoms, 1,728 k-points, bands at 180 k-points, spin-polarised): 35 s on 16 vCPUs (AMD EPYC).", "Our DFT code, r²SCAN single point with density of states, 2 runs (8 atoms, 196 k-points, 1,568-point k-mesh for the density of states, spin-polarised): 18 s each on 16 vCPUs (AMD EPYC).", "Our DFT code, r²SCAN+SOC single point with density of states (8 atoms, 196 k-points, 1,568-point k-mesh for the density of states): 55 s on 16 vCPUs (AMD EPYC).", "Together these used 47 vCPU-minutes."]}}